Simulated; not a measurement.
{"material": "amorphous SiO₂/largely crystalline HfO₂ with an oxide layer of Eu", "family": "dipole layers between amorphous silica and largely crystalline hafnia", "design": {"dopant": "Eu", "codopant": null, "share": 50}, "added_cations_1e14_per_cm2": {"Eu": 7.26}, "method": "Learned potentials made this structure. NEP89 quenched the two films, and PET-MAD relaxed them, and then, with every mass set to 25 u, melted the middle of the stack at 5000 K, held it at 3200 K for 4.5 ps, cooled it to 1400 K in 9 ps and then to 100 K, and relaxed it. r²SCAN in VASP at 420 eV (PAW, Γ point, dipole correction) then relaxed it for up to 12 steps, towards 0.12 eV/Å. Atoms tagged 0 stayed where the potentials put them, and those tagged 2 moved as one body. A threshold shift is the vacuum step of a blank, which is the same stack with a layer of HfO₂, less this stack's. The learned potential is poor for open 4f shells, so it melted Y in place of Eu, and only the DFT relaxation tells the two apart. There Eu is trivalent, with its 4f electrons held in the core, so their levels are left out of the gap. Our DFT code has no PAW file of Eu, Gd or Yb with 4f in the core, so VASP calculated these cells. The undoped ones are our DFT code's.", "check_against_measurements": "This method missed its check: for six elements, differences between mean shifts were 0.32 V off, where 0.25 was allowed and predicting no change gives 0.44. That supports a large change's direction, and not its size. The other quantities are unchecked. No measured shift was compared for Eu.", "limits": "There is no silicon channel, gate metal or fixed charge, and the layer was put at the interface by hand. The potentials have no explicit long-range electrostatics. PET-MAD's energies favour large dipoles more than r²SCAN's do, so it probably exaggerates differences between layers. The slab's free faces can set its gap. The melt's height is fixed by an assumed volume for each oxide, which the added thickness mostly repeats.", "note": "This is one small glass. Its step scatters from glass to glass by 0.6 to 1.2 V, depending on the layer, so only the mean of many is a prediction. A state's shares are of its weight inside VASP's PAW spheres, and another division would give other shares.", "zero_of_the_shifts": "The blank only adds HfO₂ to HfO₂, which should shift nothing, yet its vacuum step lies 0.26 ± 0.05 V from that of the stack with no layer, for an unknown cause. So the zero of these shifts is unsure by about that much, and those from the blank were mostly more negative than the measured ones.", "threshold_shift_of_all_cells_V": {"mean": -0.406, "standard_error": 0.071, "cells": 128, "mean_from_the_stack_with_no_layer": -0.141}, "r2SCAN": {"vacuum_step_hafnia_less_silica_eV": -1.649, "slab_gap_eV": 4.296, "highest_filled_state_shares": {"Si": 0.0, "O": 0.69, "Hf": 0.03, "Eu": 0.27}, "lowest_empty_state_shares": {"Si": 0.0, "O": 0.15, "Hf": 0.83, "Eu": 0.02}, "threshold_shift_V": 0.023, "largest_force_left_eV_per_angstrom": 0.1, "dopants": {"Eu": {"effective_coordination_number": 5.23, "oxygen_bond_angstrom": 2.31, "share_of_its_oxygens_on_Si": 0.38, "share_of_its_oxygens_on_Hf": 0.55}}, "Si_O_Si_bridges": 43, "oxygens_on_one_Si": 10, "O_O_bonds": 0}, "structure_from_the_learned_potentials": {"cell_angstrom": [10.5, 10.5, 29.0], "elements": "Si Si O O Si O O Si O Si Si Si O O O O Si Si O O O O Si O O O O O Si O Si O O O O O Si O Si O Si O O O O O O O O O Si O Si Si Si Si O Si O O O O O Si Si O O O O O O Si O O O O O O Hf O O O O O Hf O O Hf O Hf O O Hf O O O Hf Hf O Hf Hf O O Hf O O O O Hf Hf O Hf Hf Hf O O O O Hf O O O O O O O Hf O Hf Hf O O Hf O O O O Hf Hf Hf O Hf O O Eu O O O Eu O Eu O O Eu Eu O O O O Eu O Eu O Eu", "tags": "10011110111001011101001010100101101010011100011111101000111000010011101011221221211222222111112112122221121222212121111222111111212221212121112211111111111111111111", "positions_angstrom": [[1.315, 0.506, 14.212], [10.06, 7.42, 6.156], [2.42, 7.739, 7.295], [3.773, 8.064, 9.594], [7.27, 0.202, 14.064], [0.742, 3.643, 9.258], [4.834, 2.058, 11.523], [6.4, 3.985, 6.703], [6.729, 0.461, 10.814], [1.709, 2.298, 11.788], [5.378, 0.541, 11.69], [7.18, 6.887, 5.85], [9.618, 8.591, 7.208], [2.215, 4.238, 16.525], [2.889, 2.609, 8.219], [0.96, 9.691, 10.16], [10.428, 4.063, 10.621], [7.821, 3.539, 9.331], [6.654, 5.325, 5.76], [0.161, 5.249, 11.678], [2.307, 5.9, 5.499], [6.117, 7.909, 5.119], [5.132, 3.577, 10.996], [0.992, 3.598, 6.693], [4.212, 4.189, 9.833], [8.722, 7.001, 5.29], [10.142, 8.25, 11.908], [6.251, 1.048, 8.266], [8.091, 9.01, 7.573], [6.617, 3.581, 10.404], [3.432, 8.661, 8.145], [2.147, 1.352, 10.503], [2.648, 3.622, 11.98], [0.709, 1.144, 8.14], [8.955, 4.389, 10.044], [4.889, 4.062, 7.272], [9.102, 8.528, 13.149], [2.571, 5.163, 7.973], [4.986, 8.916, 5.744], [2.373, 8.128, 11.733], [1.699, 0.326, 9.243], [1.132, 9.945, 13.009], [0.806, 8.001, 5.252], [0.138, 6.085, 6.917], [6.625, 2.439, 6.122], [5.019, 4.541, 12.315], [8.334, 1.973, 9.268], [9.892, 8.103, 14.527], [1.762, 1.796, 13.344], [8.076, 7.254, 13.054], [3.89, 8.4, 11.181], [2.778, 10.134, 8.137], [1.047, 9.028, 11.665], [1.266, 2.675, 8.028], [3.678, 4.028, 8.339], [6.469, 0.862, 6.642], [4.978, 7.639, 12.026], [3.565, 4.31, 13.165], [7.516, 1.732, 14.526], [7.447, 4.266, 7.902], [7.717, 10.283, 6.586], [4.834, 8.659, 7.351], [3.55, 8.438, 5.058], [7.38, 0.651, 9.37], [1.484, 5.181, 6.747], [7.299, 7.582, 7.336], [0.156, 2.699, 11.522], [8.023, 9.692, 9.04], [5.859, 0.122, 13.2], [5.354, 0.035, 5.717], [4.21, 10.028, 11.249], [2.321, 7.546, 5.68], [4.206, 3.268, 14.264], [5.643, 3.562, 16.759], [3.662, 4.315, 23.891], [6.107, 7.809, 23.939], [7.95, 9.108, 18.14], [6.427, 6.057, 22.127], [7.544, 0.809, 22.407], [2.73, 6.051, 18.332], [3.706, 6.054, 21.931], [2.747, 2.347, 18.302], [7.838, 0.778, 20.103], [8.96, 9.557, 21.93], [7.544, 4.308, 22.413], [8.914, 7.81, 23.888], [3.661, 0.81, 23.882], [2.295, 7.806, 22.408], [6.102, 0.805, 23.932], [1.429, 4.337, 18.383], [5.076, 0.865, 19.644], [2.586, 4.284, 20.211], [9.169, 9.553, 19.785], [10.334, 4.23, 19.886], [8.908, 0.811, 23.883], [2.7, 9.804, 18.334], [1.4, 7.745, 18.475], [10.208, 6.057, 23.516], [10.318, 7.823, 19.937], [2.295, 4.308, 22.413], [4.96, 9.555, 23.51], [6.426, 2.559, 22.124], [1.18, 9.558, 22.129], [6.599, 4.439, 18.349], [5.109, 4.12, 19.703], [6.106, 4.304, 23.942], [2.201, 7.96, 16.627], [8.954, 2.562, 21.93], [4.958, 6.056, 23.518], [2.292, 0.809, 22.411], [3.705, 2.565, 21.932], [9.297, 6.009, 19.777], [7.547, 7.807, 22.412], [3.929, 2.472, 19.918], [1.176, 6.057, 22.121], [2.545, 0.808, 20.345], [7.875, 6.085, 18.293], [5.323, 6.158, 18.155], [9.104, 2.584, 19.716], [8.912, 4.315, 23.888], [3.708, 9.555, 21.926], [1.175, 2.558, 22.121], [2.601, 7.846, 20.183], [7.817, 7.815, 20.329], [8.725, 4.333, 14.715], [0.229, 6.046, 18.177], [1.266, 0.827, 18.698], [10.338, 0.834, 20.046], [10.207, 9.556, 23.518], [4.017, 6.013, 19.823], [0.857, 7.805, 23.938], [0.851, 0.809, 23.94], [4.957, 2.558, 23.517], [2.861, 5.528, 13.911], [0.855, 4.305, 23.939], [7.785, 4.299, 20.253], [3.664, 7.808, 23.881], [4.054, 9.55, 19.838], [10.206, 2.558, 23.515], [3.691, 9.543, 16.451], [4.829, 0.738, 16.586], [6.562, 7.698, 18.728], [6.431, 9.556, 22.119], [8.954, 6.059, 21.93], [5.991, 7.687, 13.883], [10.48, 0.721, 15.114], [5.135, 7.766, 20.2], [0.186, 2.501, 17.99], [6.618, 0.58, 17.872], [8.467, 10.029, 13.098], [3.542, 6.166, 15.919], [5.22, 9.142, 18.075], [2.501, 0.333, 15.342], [9.324, 9.466, 16.239], [6.417, 3.913, 14.617], [5.656, 5.846, 14.94], [8.536, 0.778, 16.945], [7.19, 9.527, 15.197], [4.438, 8.202, 15.306], [9.293, 2.454, 15.99], [7.977, 2.974, 18.045], [3.613, 2.486, 16.15], [0.162, 9.593, 18.116], [9.813, 5.817, 13.519]]}, "structure_after_r2SCAN": {"cell_angstrom": [10.5, 10.5, 29.0], "elements": "Si Si O O Si O O Si O Si Si Si O O O O Si Si O O O O Si O O O O O Si O Si O O O O O Si O Si O Si O O O O O O O O O Si O Si Si Si Si O Si O O O O O Si Si O O O O O O Si O O O O O O Hf O O O O O Hf O O Hf O Hf O O Hf O O O Hf Hf O Hf Hf O O Hf O O O O Hf Hf O Hf Hf Hf O O O O Hf O O O O O O O Hf O Hf Hf O O Hf O O O O Hf Hf Hf O Hf O O Eu O O O Eu O Eu O O Eu Eu O O O O Eu O Eu O Eu", "tags": "10011110111001011101001010100101101010011100011111101000111000010011101011221221211222222111112112122221121222212121111222111111212221212121112211111111111111111111", "positions_angstrom": [[1.16, 0.171, 13.951], [10.06, 7.42, 6.156], [2.42, 7.739, 7.295], [3.757, 7.983, 9.546], [7.162, -0.153, 13.958], [0.742, 3.6, 9.272], [4.815, 1.969, 11.488], [6.4, 3.985, 6.703], [6.693, 0.401, 10.793], [1.61, 2.121, 11.743], [5.314, 0.427, 11.625], [7.18, 6.887, 5.85], [9.618, 8.591, 7.208], [1.734, 3.669, 16.217], [2.889, 2.609, 8.219], [0.867, 9.517, 9.898], [10.42, 3.989, 10.622], [7.822, 3.527, 9.327], [6.654, 5.325, 5.76], [0.269, 5.132, 11.675], [2.307, 5.9, 5.499], [6.117, 7.909, 5.119], [5.114, 3.489, 10.95], [0.992, 3.598, 6.693], [4.199, 4.166, 9.831], [8.722, 7.001, 5.29], [9.982, 8.032, 11.538], [6.251, 1.048, 8.266], [8.091, 9.01, 7.573], [6.604, 3.508, 10.389], [3.432, 8.661, 8.145], [2.054, 1.178, 10.486], [2.571, 3.422, 11.87], [0.709, 1.144, 8.14], [8.951, 4.364, 10.065], [4.889, 4.062, 7.272], [9.054, 8.098, 12.872], [2.571, 5.163, 7.973], [4.986, 8.916, 5.744], [2.257, 8.024, 11.601], [1.638, 0.245, 9.173], [0.842, 9.859, 12.616], [0.806, 8.001, 5.252], [0.138, 6.085, 6.917], [6.625, 2.439, 6.122], [4.932, 4.441, 12.271], [8.337, 1.957, 9.272], [9.995, 7.792, 14.195], [1.721, 1.567, 13.299], [8.124, 6.769, 12.937], [3.799, 8.296, 11.129], [2.778, 10.134, 8.137], [0.88, 8.822, 11.369], [1.266, 2.675, 8.028], [3.678, 4.028, 8.339], [6.469, 0.862, 6.642], [4.863, 7.482, 11.947], [3.433, 4.18, 13.027], [7.516, 1.331, 14.477], [7.447, 4.266, 7.902], [7.717, 10.283, 6.586], [4.834, 8.659, 7.351], [3.55, 8.438, 5.058], [7.378, 0.638, 9.368], [1.484, 5.181, 6.747], [7.299, 7.582, 7.336], [0.066, 2.58, 11.506], [8.031, 9.688, 9.039], [5.748, -0.037, 13.13], [5.354, 0.035, 5.717], [4.137, 9.924, 11.188], [2.321, 7.546, 5.68], [4.052, 3.192, 14.168], [5.471, 3.058, 16.548], [3.536, 3.783, 23.568], [5.982, 7.278, 23.616], [7.822, 8.577, 17.849], [6.302, 5.526, 21.804], [7.418, 0.278, 22.084], [2.572, 5.48, 18.047], [3.581, 5.522, 21.608], [2.604, 1.861, 18.009], [7.709, 0.264, 19.834], [8.835, 9.025, 21.607], [7.419, 3.777, 22.09], [8.789, 7.278, 23.565], [3.535, 0.278, 23.559], [2.17, 7.275, 22.086], [5.977, 0.273, 23.609], [1.235, 3.813, 18.155], [4.936, 0.361, 19.303], [2.446, 3.754, 19.934], [9.025, 9.049, 19.487], [10.157, 3.737, 19.606], [8.783, 0.28, 23.56], [2.582, 9.332, 18.061], [1.24, 7.204, 18.236], [10.083, 5.525, 23.193], [10.159, 7.301, 19.663], [2.17, 3.777, 22.09], [4.835, 9.024, 23.187], [6.3, 2.028, 21.802], [1.055, 9.026, 21.806], [6.445, 3.942, 18.095], [4.952, 3.619, 19.432], [5.981, 3.773, 23.619], [2.044, 7.463, 16.407], [8.829, 2.031, 21.608], [4.832, 5.524, 23.195], [2.167, 0.278, 22.088], [3.58, 2.034, 21.609], [9.126, 5.504, 19.479], [7.422, 7.275, 22.089], [3.803, 1.966, 19.601], [1.051, 5.525, 21.798], [2.432, 0.306, 20.049], [7.708, 5.582, 18.002], [5.162, 5.652, 17.884], [8.962, 2.036, 19.41], [8.787, 3.783, 23.565], [3.583, 9.023, 21.603], [1.05, 2.026, 21.798], [2.476, 7.31, 19.878], [7.667, 7.29, 20.02], [8.7, 3.998, 14.61], [0.06, 5.547, 17.907], [1.136, 0.309, 18.474], [10.204, 0.29, 19.8], [10.082, 9.025, 23.195], [3.874, 5.499, 19.533], [0.732, 7.274, 23.615], [0.726, 0.278, 23.617], [4.832, 2.026, 23.194], [2.633, 5.353, 13.747], [0.73, 3.774, 23.616], [7.628, 3.775, 19.956], [3.539, 7.276, 23.558], [3.947, 9.056, 19.525], [10.081, 2.026, 23.192], [3.513, 9.064, 16.189], [4.622, 0.248, 16.221], [6.416, 7.196, 18.425], [6.306, 9.024, 21.796], [8.829, 5.528, 21.607], [6.005, 7.32, 13.747], [10.365, 0.35, 14.886], [4.995, 7.26, 19.89], [0.07, 1.992, 17.869], [6.496, 0.097, 17.444], [8.249, 9.529, 12.984], [3.511, 5.697, 15.8], [5.07, 8.631, 17.764], [2.33, -0.226, 15.014], [9.291, 9.033, 16.014], [6.385, 3.549, 14.436], [5.698, 5.504, 14.901], [8.638, 0.341, 16.934], [7.024, 9.24, 15.158], [4.314, 7.734, 15.099], [9.3, 2.128, 15.837], [7.867, 2.551, 17.743], [3.312, 1.972, 15.774], [0.08, 9.051, 17.913], [10.08, 5.468, 13.663]]}, "run_times": ["melt and quench of 2 cells with the learned potential PET-MAD, 64 runs (164 atoms): 2,331 to 5,099 s each on 4 vCPUs (AMD EPYC, Intel Xeon).", "r²SCAN relaxation in VASP, 128 runs (164 atoms): 930 to 4,250 s each on 16 vCPUs (AMD EPYC, Intel Xeon).", "HSE06 single point in VASP, 4 runs (164 atoms): 1,273 to 1,551 s each on 16 vCPUs (AMD EPYC)."]}